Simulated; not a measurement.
{"formula": "NaNH2", "space_group": "Fddd", "property": "band gap", "method": {"name": "HSE06, without phonons or spin–orbit coupling, but for the values that name the coupling", "program": "dft", "known_error": "In our tests on 150 semiconductors to which it gave 1 to 4 eV, HSE06 missed the measured gap by 0.3 eV on average, and was up to about 1 eV too narrow in ionic ones."}, "notes": ["Coordinates of k are in the reciprocal axes of the conventional cell."], "values": {"band_gap_eV": 3.32, "gap_type": "direct", "valence_top_at": "Γ", "conduction_bottom_at": "Γ", "least_direct_gap_eV": 3.32, "band_gap_with_spin_orbit_eV": 3.32}, "structure": {"origin_choice": 2, "cell": {"a": 7.846, "b": 9.015, "c": 10.182}, "sites": [["Na", "16g", 0.125, 0.125, 0.2721], ["N", "16e", 0.3661, 0.125, 0.125], ["H", "32h", 0.051, 0.3399, 0.8039]], "relaxed_in": "r²SCAN", "starting_structure": "a measured one, of the deuterated compound, from the Crystallography Open Database"}, "ground_state": {"method": "r²SCAN", "program": "dft", "energy_above_hull_meV_per_atom": 0, "band_gap_eV": 2.4, "magnetic_order": "none"}, "notes_on_the_results": {"notes": ["The valence bands are as high at a point near k = (0.4, 0, 0), to within 0.01 eV.", "Spin–orbit coupling doesn't change the gap in r²SCAN on this structure, and so is taken not to change HSE06's."]}, "run_times": {"this_property": ["HSE06 single point with band energies (16 atoms, 4×4×4 k-mesh, bands at 1 k-point): 26 s on 16 vCPUs (AMD EPYC).", "r²SCAN+SOC single point with band energies (16 atoms, 4×4×4 k-mesh, with a search for the band edges): 40 s on 16 vCPUs (AMD EPYC).", "Together these used 18 vCPU-minutes.", "Of these, the runs added for a study of the band edges with spin–orbit coupling used 11 vCPU-minutes."]}}